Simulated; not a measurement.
{"formula": "AlCrS3", "space_group": "Pnma", "property": "altermagnetism and spin splitting", "method": {"name": "r²SCAN", "program": "dft", "known_error": "Its classing of a given order agreed with a second analysis for all 137 antiferromagnets in our tests, and r²SCAN overstated the largest splitting by 40% in the one metal that we set against photoemission (Yang et al., arXiv:2405.12575)."}, "notes": ["These values belong to the calculated collinear order, which may well not be the real one, and another order would have others.", "The remaining notes are on the crystal's structure and ground state.", "r²SCAN can choose the wrong magnetic order, or give one to a crystal that really has none."], "caution": "Some of these results are doubtful; see the notes after them.", "values": {"is_altermagnet": true, "largest_spin_moment_within_a_sphere_μB": 2.78, "wave_type": "d", "mean_splitting_in_the_top_1_eV_of_filled_states_eV": 0.013, "mean_splitting_in_the_bottom_1_eV_of_empty_states_eV": 0.01, "largest_splitting_in_those_filled_states_eV": 0.099, "is_clearly_below_other_sorts_of_order": false, "best_other_order_less_best_altermagnet_meV_per_magnetic_atom": 0.4}, "structure": {"cell": {"a": 9.751, "b": 3.58, "c": 11.819}, "sites": [["Al", "4c", 0.2322, 0.25, 0.2046], ["Cr", "4c", 0.4045, 0.25, 0.8898], ["S", "4c", 0.2618, 0.25, 0.3917], ["S", "4c", 0.4045, 0.25, 0.6812], ["S", "4c", 0.4245, 0.25, 0.0962]], "relaxed_in": "r²SCAN", "starting_structure": "a guess, made by putting other elements into another crystal's structure, and relaxing or resizing it with learned potentials"}, "ground_state": {"method": "r²SCAN", "program": "dft", "energy_above_hull_meV_per_atom": 0, "magnetic_order": "antiferromagnetic"}, "notes_on_the_results": {"notes": ["In the calculated order, spins are parallel out to 3.67 Å, and opposed in all of the Cr–Cr pairs at 5.89 Å and in none at 6.25 Å. The real crystal's pattern can be another.", "It is an altermagnet, of d-wave type. No translation or inversion takes one spin's atoms to the other's, but a twofold screw rotation does. So the two spins' bands are split, with a sign that changes across two surfaces through Γ. Of the orders that were searched, the best that isn't an altermagnet lies within 0.5 meV per Cr of it, which is too close to rank. That compares the best order of each sort on the structure and k-points of the search's rougher runs, and so leaves out what each gains by relaxing. The two oppose about the same shares of the near pairs of spins, so a list of orders by those shares may show them as one. An order that alternates from cell to cell is no altermagnet. For each of the 7 distinct ways to double the cell, the one that is most like this order was also run, with no atom moved from this order's own relaxed structure. The lowest of those, which alternates across the (001) planes, lies within 0.5 meV per Cr of it, which is too close to rank. The energy that is given for the best other order counts the lowest of the doubled cells too.", "The splittings leave out spin–orbit coupling, and are between each band and the same band of the other spin at its k-point. A mean splitting is over a mesh of 251 k-points that is skewed to keep off the planes where symmetry allows no splitting. The largest splitting found in the top 1 eV of the filled states is 0.099 eV, between −0.51 and −0.41 eV from the valence top, at a point near k = (0.15, 0.01, 0.12). Bands are paired in order of energy, which understates a splitting where they cross. Here k is in the reciprocal axes of the conventional cell.", "The remaining notes are on the crystal's structure and ground state.", "Without a U, the gap in r²SCAN of a compound with moments on an open d shell can be several times too narrow."]}, "run_times": {"this_property": ["r²SCAN single point with band energies (20 atoms, 96 k-points, bands at 125 k-points, spin-polarised): 44 s on 16 vCPUs (AMD EPYC).", "r²SCAN single point, 8 runs (spin-polarised): from 14 s (20 atoms, 48 k-points) to 30 s (40 atoms, 24 k-points) on 16 vCPUs (AMD EPYC), summing to 3.0 min.", "Together these used 60 vCPU-minutes."]}}